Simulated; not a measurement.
{"formula": "PbBiBS4", "space_group": "P2_1", "property": "band gap", "method": {"name": "HSE06, without phonons or spin–orbit coupling, but for the values that name the coupling", "program": "dft", "known_error": "In our tests on 56 compounds of Tl, Pb or Bi, HSE06 without spin–orbit coupling missed the measured gap by 0.5 eV on average, and was usually too wide."}, "notes": ["HSE06's band edges were sought on its k-mesh, at points where the ground state's bands lie at or near their edges, and where its own levels pointed to a narrower gap. So a place that symmetry doesn't fix is usually taken from those bands, and is only rough.", "The change that spin–orbit coupling makes to the gap is from HSE06 made self-consistent with it.", "In our tests on 16 gaps under 4 eV, HSE06 with the coupling was 0.2 eV narrower than measured on average, and it can be 1 eV narrower in an ionic crystal.", "Coordinates of k are in the reciprocal axes of the conventional cell."], "structure": {"cell": {"a": 5.963, "b": 6.268, "c": 9.165, "beta": 107.67}, "sites": [["Pb", "2a", 0.2451, 0, 0.445], ["Bi", "2a", 0.1808, 0.949, 0.8537], ["B", "2a", 0.3424, 0.4386, 0.8051], ["S", "2a", 0.0671, 0.4287, 0.8498], ["S", "2a", 0.1089, 0.431, 0.419], ["S", "2a", 0.4909, 0.1939, 0.7836], ["S", "2a", 0.4923, 0.684, 0.7935]], "relaxed_in": "r²SCAN+rVV10", "starting_structure": "a calculated one from the Materials Project"}, "values": {"band_gap_eV": 2.6, "gap_type": "indirect", "valence_top_at": "zone-boundary point k = (0.5, 0, 0)", "conduction_bottom_at": "near k = (0.13, 0, −0.2)", "least_direct_gap_eV": 2.82, "least_direct_gap_at": "near k = (0.47, 0.26, −0.02)", "band_gap_with_spin_orbit_eV": 2.14, "least_direct_gap_with_spin_orbit_eV": 2.26}, "ground_state": {"method": "r²SCAN+rVV10", "program": "dft", "energy_above_hull_meV_per_atom": 8, "band_gap_eV": 2.17, "band_gap_with_spin_orbit_eV": 1.75, "magnetic_order": "none"}, "run_times": {"this_property": ["HSE06 single point with band energies, 2 runs (14 atoms): 16 s (12 k-points, bands at 5 k-points) and 49 s (30 k-points, bands at 11 k-points) on 16 vCPUs (Intel Xeon).", "HSE06+SOC single point with band energies (14 atoms, 12 k-points, bands at 5 k-points): 3.3 min on 16 vCPUs (Intel Xeon).", "Together these used 70 vCPU-minutes."]}}